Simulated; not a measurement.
{"formula": "Zr5Te4", "space_group": "I4/m", "property": "dilute substitutional solute", "of": {"solute": "Fe"}, "method": {"name": "r²SCAN supercell, relaxed in a fixed cell and corrected for its strain", "program": "dft", "known_error": "In pure non-magnetic metals, plain r²SCAN missed 22 measured heats of solution by 0.13 eV on average and up to 0.5, 32 changes of volume by 0.6 Å³ and up to 3.8, with transition metals' the worst, and 18 bindings with a vacancy by 0.07 eV and up to 0.2, and all three heats at saturation were 0.3 to 0.7 eV too high; no compound was checked."}, "notes": ["One atom of Fe took the place of one of Zr or Te in a supercell of 54 atoms that repeats every 10.9 Å, and the atoms were relaxed in the fixed cell. Each of three unlike sites was calculated.", "An element's sites are numbered in the order in which the structure lists them.", "The values leave out spin–orbit coupling."], "values": {"replaces": "Zr", "site": ["Zr", "2a", 0, 0, 0], "heat_of_solution_from_its_element_eV": 1.03, "chemical_potential_of_the_replaced_atom_for_that_heat_from_its_element_eV": -0.33, "heat_of_solution_at_saturation_eV": 1.16, "change_of_volume_Å3_per_solute_atom": -8.0, "solute_moment_μB": 2.8}, "structure": {"cell": {"a": 10.862, "c": 3.882}, "sites": [["Zr", "2a", 0, 0, 0], ["Zr", "8h", 0.3091, 0.3691, 0], ["Te", "8h", 0.0529, 0.2794, 0]], "relaxed_in": "r²SCAN", "starting_structure": "a measured one from the Crystallography Open Database"}, "ground_state": {"method": "r²SCAN", "program": "dft", "energy_above_hull_meV_per_atom": 0, "magnetic_order": "none"}, "notes_on_the_results": {"notes": ["Its heat of solution on Zr1 is 1.03 eV, counted from ferromagnetic bcc Fe (space group Im-3m). That is for the growth of the host that favours the solute most, with a chemical potential, counted from the element at 0 K, of −0.33 eV for Zr, in equilibrium with solid ZrTe from the Materials Project. The heat would be 1.75 eV on Zr2 and 2.05 eV on Te, in the growth that favours each. So those differences needn't be site preferences. The Fe prefers the site of Zr1 to that of Te by 1.33 eV where the host is grown poorest in Zr, and the site of Zr1 to that of Te by 0.77 eV where it is poorest in Te. At saturation the heat on Zr1 is 1.16 eV, with chemical potentials, counted from the elements at 0 K, of −0.13 eV for Fe and −0.33 eV for Zr, in equilibrium with solid ZrTe from the Materials Project and solid ZrFe₂ from the Materials Project. The higher the heat at saturation, the less dissolves. r²SCAN puts the magnetic metal Fe too low in energy beside many of its compounds, so a heat that is counted from it may be some tenths of an eV too high, above all where the solute loses its moment.", "With the Fe on Zr1, relaxing moves the nearest atoms: 4 Te by 0.08 Å outwards; 8 Zr by 0.12 Å inwards. The Fe stays on the site, and as nearest neighbours has 8 Zr at 3.06 Å and 4 Te at 3.17 Å. By the cell's stress and the host's bulk modulus, each atom of Fe would shrink the crystal by 8.0 Å³, or 31% of a mean atom's volume. The Fe has a moment of 2.83 μB. A real solute's may fluctuate or be screened, which this calculation can't show, and its size and heat depend on it. The cell has a net moment of 1.78 μB, along the solute's.", "On Zr2 the Fe would change the volume by −0.5 Å³, ends 0.56 Å off the site, has a moment of 2.94 μB, and has 4 Zr at 2.76 to 3.20 Å and 4 Te at 2.87 Å. On Te it would change the volume by −2.1 Å³, has a moment of 2.29 μB, and has 6 Zr at 2.58 to 2.94 Å.", "No site between the atoms was calculated. Each cell was relaxed again after the Fe had been pushed 0.3 Å off its place, so that no symmetry could hold it. That gained no more than 0.02 eV. A lower form may still have been missed. Zero-point motion and the entropy of vibrations are left out."]}, "run_times": {"this_property": ["Choice of a supercell: 2 s on 16 vCPUs (AMD EPYC).", "r²SCAN single point (9 atoms, 648 k-points): 60 s on 4 vCPUs (AMD EPYC 7R43).", "r²SCAN single point, 8 runs: from 9 s (9 atoms, 648 k-points) to 8.4 min (54 atoms, 108 k-points, spin-polarised) on 16 vCPUs (AMD EPYC), summing to 23 min.", "r²SCAN relaxation in a fixed cell, 12 runs (54 atoms, 3×3×3 k-mesh): from 31 s (4 steps) to 8.1 min (spin-polarised, 8 steps) on 16 vCPUs (AMD EPYC), summing to 40 min.", "Together these used 17 vCPU-hours.", "Its runs, timed or not, include those on the perfect crystal, but not any shared ones behind its elements' energies and its competing phases."]}}